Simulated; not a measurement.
{"formula": "MnPd9Bi2", "space_group": "P4/mmm", "property": "Bader charges", "method": {"name": "r²SCAN, with Bader's analysis of the density", "program": "our DFT code", "known_error": "In our tests on over 100 crystals, our DFT code's and VASP's mean charges of an element differed by 0.01 e in the median, and by about 0.3 e at most, in perchlorates, where our DFT code's match a calculation with all the electrons."}, "notes": ["Sites are numbered by element in the order of the structure's list, and are given only where an element's atoms differ by 0.05 e or more.", "A Bader charge is not an oxidation state: in a salt it's usually smaller, and in an alloy it also counts how the atoms share the space.", "Our own script averages the atoms' charges, and gives any maximum of the density on a bond between two like atoms of a non-metal or metalloid to those atoms.", "Electrons between the atoms, as in an electride, count as an atom's unless the density has a maximum there.", "The values leave out spin–orbit coupling.", "The remaining notes are on the crystal's structure and ground state.", "r²SCAN can give a metal moments that are too large, or that the real one lacks, and can choose the wrong order."], "caution": "The crystal's structure or ground state is in some doubt; see the notes after the results.", "values": {"mean_charges_e": {"Mn": 0.95, "Pd": -0.26, "Bi": 0.71}, "charges_of_unlike_sites_e": {"Pd1": -0.29, "Pd2": -0.2, "Pd3": -0.24, "Pd4": -0.3}, "mean_basin_volumes_Å3": {"Mn": 11.3, "Pd": 16.6, "Bi": 18.4}}, "structure": {"cell": {"a": 4.036, "c": 12.106}, "sites": [["Mn", "1a", 0, 0, 0], ["Pd", "1c", 0.5, 0.5, 0], ["Pd", "2e", 0, 0.5, 0.5], ["Pd", "2h", 0.5, 0.5, 0.3334], ["Pd", "4i", 0, 0.5, 0.1562], ["Bi", "2g", 0, 0, 0.3216]], "relaxed_in": "r²SCAN", "starting_structure": "a calculated one from the Alexandria database"}, "ground_state": {"method": "r²SCAN", "program": "our DFT code", "energy_above_hull_meV_per_atom": 0, "magnetic_order": "antiferromagnetic", "kind_of_order_is_decided_in_this_method": false}, "notes_on_the_results": {"notes": ["The remaining notes are on the crystal's structure and ground state.", "The magnetic order is undecided, since the lowest states are too close to rank with confidence."]}, "run_times": {"this_property": ["Our DFT code, r²SCAN single point with Bader charges (24 atoms, 242 k-points, spin-polarised): 1.8 min on 16 vCPUs (Intel Xeon)."]}}